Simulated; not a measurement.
{"formula": "LiNi(CO3)(SO4)", "space_group": "P2_1", "property": "refractive index and optical absorption", "method": {"name": "r²SCAN+U by independent particles, moved to HSE06's gap, without excitons, local fields, phonons or spin–orbit coupling", "program": "dft", "known_error": "We have no test on magnets, and in our tests on 54 other crystals with direct gaps over 1.2 eV, it missed the refractive index measured below the gap by 3% on average."}, "notes": ["The onsets share the error of HSE06's gap. In our tests on 44 magnetic insulators of 3d metals, HSE06 missed the measured gap, mostly an edge of absorption, by 0.7 eV on average, and was usually too wide.", "The remaining notes are on the crystal's structure and ground state.", "In our tests on oxides of divalent Mn or Ni, the gap in r²SCAN with a U was mostly too narrow, by up to 1.8 eV.", "r²SCAN+U can choose the wrong magnetic order, or give one to a crystal that really has none."], "caution": "Some of these results are doubtful; see the notes after them.", "structure": {"cell": {"a": 4.931, "b": 6.433, "c": 8.358, "beta": 93.5}, "sites": [["Li", "2a", 0.2188, 0, 0.2763], ["Ni", "2a", 0.2159, 0.2608, 0.8433], ["C", "2a", 0.2835, 0.2567, 0.5641], ["S", "2a", 0.2727, 0.7654, 0.9168], ["O", "2a", 0.0479, 0.269, 0.625], ["O", "2a", 0.1517, 0.7783, 0.0751], ["O", "2a", 0.1697, 0.5812, 0.8275], ["O", "2a", 0.2082, 0.9474, 0.8184], ["O", "2a", 0.3178, 0.2228, 0.4223], ["O", "2a", 0.427, 0.2427, 0.05], ["O", "2a", 0.4775, 0.2772, 0.6754]], "relaxed_in": "r²SCAN+U (U = 2.4 eV on Ni)", "starting_structure": "a calculated one from the Alexandria database"}, "values": {"refractive_index_at_long_wavelengths": 1.84, "electronic_permittivity": 3.38, "refractive_index_at_589_nm": 2.3, "refractive_index_at_589_nm_by_polarisation": {"along b": 1.66, "nearly perpendicular to the bc plane": 2.1, "at 8° from c": 2.95}, "birefringence_at_long_wavelengths": 0.519, "birefringence_at_589_nm": 1.295, "abbe_number": null, "onset_of_direct_absorption_at_1_per_μm_eV": 2.14, "onset_above_band_gap_eV": 0.07, "onset_of_direct_absorption_at_10_per_μm_eV": 2.22, "direct_absorption_at_589_nm_per_μm": 0, "efficiency_of_an_ideal_solar_cell_0.5_μm_thick_by_direct_absorption_percent": 18.8}, "ground_state": {"method": "r²SCAN+U", "program": "dft", "energy_above_hull_meV_per_atom": 106, "magnetic_order": "antiferromagnetic"}, "notes_on_the_results": {"notes": ["Every transition is moved up by 1.14 eV, which makes the least direct gap 2.14 eV, as in HSE06. The band gap in HSE06 is 2.07 eV, and without phonons nothing is absorbed between the two.", "The transition across r²SCAN+U's least direct gap is weak: its Kane energy 2|p|²/m is 0.01 eV, as a mean over polarisations. No transition at that point up to 3.0 eV higher has a mean Kane energy of 1 eV. But absorption is strong just above that gap, so the transition across the least direct gap doesn't describe the edge.", "The polarisations' onsets lie close together: their spread, from where one reaches 1 per μm to where all do, is 0.05 eV.", "Up to 9 eV, the mean ε₂, smoothed by 0.1 eV, has 7 peaks, of which the lowest in energy and the most prominent are 3.6 at 2.7 eV, 1.2 at 4.2 eV, 1.7 at 5.6 eV and 0.81 at 8.0 eV.", "The mean index rises by 0.0826 from 656 to 486 nm, for an Abbe number of 15.9, which doesn't count, since the crystal absorbs at or near those wavelengths.", "Sunlight (AM1.5G) offers 13.1 mA/cm² above the band gap of 2.07 eV, of which a film 500 nm thick on a mirror, with no reflection at its front, absorbs 11.6 by direct transitions. With only the radiative loss of a perfect absorber with that gap, a film's efficiency would be 18.8%. That is as uncertain as the absorption near the edge.", "The shift exceeds the gap that it corrects, so the strength of the absorption near the edge is uncertain. Where that absorption is strong, the index is uncertain too, even at long wavelengths. In a magnet one shift for all transitions is crude, and those within an ion's own shell, which colour many such crystals, are missing."]}, "run_times": {"this_property": ["HSE06 single point with band energies (44 atoms, 20 k-points, bands at 6 k-points, spin-polarised): 3.8 min on 32 vCPUs (Intel Xeon).", "r²SCAN+U single point with independent-particle optics (44 atoms, 72 k-points, 36-point k-mesh for the optics, 285 bands, k·p interpolation between the k-points, spin-polarised): 5.5 min on 16 vCPUs (Intel Xeon).", "r²SCAN+U single point with independent-particle optics (44 atoms, 72 k-points, 1 k-point for the optics, 75 empty bands, spin-polarised): 6.9 min on 16 vCPUs (Intel Xeon).", "Together these used 5.3 vCPU-hours."]}}